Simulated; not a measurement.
{"formula": "Mg3PdO2(BO3)2", "space_group": "C2/m", "property": "electric field gradients and quadrupole couplings", "method": {"name": "r²SCAN", "program": "dft", "known_error": "In our tests on 74 crystals, 83 quadrupole couplings of various elements lay typically 10% from the measured ones, and within 25% four times in five, though small ones can be far off."}, "notes": ["The gradients are for atoms at rest. Vzz is the tensor's principal value of largest size. A coupling is the size of eQVzz/h, for the isotope's tabulated quadrupole moment Q (Stone, IAEA, INDC(NDS)-0833, 2021). A site's number counts its element's sites in the structure's order.", "The remaining notes are on the crystal's structure and ground state.", "In our tests on compounds of Rh, Ir, Pd, Pt or Au with oxygen or a halogen, the gap in r²SCAN was typically 30 to 50% narrower than HSE06's, which may itself be too wide."], "caution": "Some of these results are doubtful; see the notes after them.", "structure": {"cell": {"a": 16.832, "b": 3.09, "c": 5.203, "beta": 90.39}, "sites": [["Mg", "2a", 0, 0, 0], ["Mg", "4i", 0.1847, 0, 0.3356], ["Pd", "2d", 0, 0.5, 0.5], ["B", "4i", 0.3508, 0, 0.1585], ["O", "4i", 0.0591, 0, 0.3428], ["O", "4i", 0.3086, 0, 0.3801], ["O", "4i", 0.3227, 0, 0.9169], ["O", "4i", 0.4362, 0, 0.1715]], "relaxed_in": "r²SCAN", "starting_structure": "a guess, made by putting other elements into another crystal's structure, and relaxing or resizing it with learned potentials"}, "values": {"sites": {"Mg1": {"Vzz_1e21_V_per_m2": -1.41, "asymmetry": 0.56, "isotope": "25Mg", "quadrupole_coupling_size_MHz": 6.76, "highest_NQR_line_MHz": 1.92}, "Mg2": {"Vzz_1e21_V_per_m2": 0.56, "asymmetry": 0.26, "isotope": "25Mg", "quadrupole_coupling_size_MHz": 2.72, "highest_NQR_line_MHz": 0.804}, "Pd": {"Vzz_1e21_V_per_m2": null}, "B": {"Vzz_1e21_V_per_m2": 2.75, "asymmetry": 0.57, "Vzz_axis": "along b", "isotope": "11B", "quadrupole_coupling_size_MHz": 2.7, "highest_NQR_line_MHz": 1.42}, "O1": {"Vzz_1e21_V_per_m2": -12.3, "asymmetry": 0.45, "isotope": "17O", "quadrupole_coupling_size_MHz": 7.62, "highest_NQR_line_MHz": 2.21}, "O2": {"Vzz_1e21_V_per_m2": -6.0, "asymmetry": 0.88, "isotope": "17O", "quadrupole_coupling_size_MHz": 3.72, "highest_NQR_line_MHz": 1.0}, "O3": {"Vzz_1e21_V_per_m2": -6.89, "asymmetry": 0.67, "isotope": "17O", "quadrupole_coupling_size_MHz": 4.26, "highest_NQR_line_MHz": 1.19}, "O4": {"Vzz_1e21_V_per_m2": 8.87, "asymmetry": 0.37, "isotope": "17O", "quadrupole_coupling_size_MHz": 5.49, "highest_NQR_line_MHz": 1.61}}}, "ground_state": {"method": "r²SCAN", "program": "dft", "energy_above_hull_meV_per_atom": 0, "magnetic_order": "none"}, "notes_on_the_results": {"notes": ["In 10²¹ V/m², Vzz comes out as −2.31 (asymmetry 0.82) at Pd. That isn't given as a value, since it's what is left of large parts that cancel, on which our codes have disagreed.", "By Löwdin's projections, B's p orbital along the axis of Vzz holds 0.54 electrons, and the two across it 0.64 each on average. These counts move charge from anions to cations, so they compare only between sites with like neighbours, and to about 0.03 electron. In our tests an imbalance of under 0.2 electron followed the gradient poorly.", "Where the asymmetry is near 1, Vzz's sign and axis say little."]}, "run_times": {"this_property": ["r²SCAN single point with electric field gradients (14 atoms, 288 k-points): 16 s on 4 vCPUs (AMD EPYC).", "r²SCAN single point (14 atoms, 288 k-points): 21 s on 4 vCPUs (AMD EPYC).", "Together these used 2.5 vCPU-minutes."]}}